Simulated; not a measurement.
{"material": "amorphous Ta₈₉Al₆Zr₅ oxide", "nominal_atomic_percent": {"Al": 1.76, "O": 70.72, "Ta": 26.06, "Zr": 1.46}, "how_its_cells_were_made": "The learned potential PET-MAD-S 1.6 cooled 6 melts of about 101 atoms (starting temperature 3900 to 4500 K) at 87 to 98 K/ps, with its pressure corrected to DFT's, to 45% of their starting temperature, and then to 300 K in a few ps. VASP, in r²SCAN+rVV10 without spin, then relaxed each glass's atoms and volume at 0 K. Springs kept the hot anions from pairing. So fast a quench leaves more disorder than a real glass has, and the composition may really crystallise or unmix.", "cell": "Number 6 of 6. One cell's values scatter about the glass's.", "atoms_in_the_cell": {"Al": 2, "O": 72, "Ta": 26, "Zr": 2}, "structure": {"method": "A learned potential's quench, last relaxed in r²SCAN+rVV10 by our DFT code.", "cubic_cell_side_angstrom": 10.881, "positions_angstrom": {"Al": [[8.61, 5.15, 7.75], [3.13, 7.5, 7.4]], "O": [[3.97, 2.17, 10.16], [0.93, 10.42, 8.93], [6.71, 4.15, 4.71], [6.7, 8.34, 7.96], [9.15, 3.36, 7.64], [7.79, 2.47, 2.27], [10.1, 1.15, 2.34], [8.48, 4.55, 1.38], [3.9, 5.84, 3.12], [8.49, 10.21, 3.76], [7.84, 10.09, 1.29], [5.16, 10.55, 1.79], [6.09, 0.51, 4.2], [0.28, 1.92, 8.51], [3.61, 1.38, 1.46], [9.71, 8.16, 2.01], [4.73, 7.56, 1.24], [7.97, 7.94, 5.62], [2.17, 1.03, 6.59], [0.75, 8.17, 10.38], [2.97, 3.98, 1.23], [6.5, 1.05, 10.64], [1.59, 9.77, 5.99], [7.69, 5.85, 3.39], [0.44, 3.28, 5.61], [10.85, 5.86, 2.52], [5.6, 3.99, 8.79], [0.39, 4.88, 9.08], [7.45, 7.44, 1.02], [4.1, 5.97, 7.11], [4.35, 7.65, 8.84], [9.11, 5.08, 5.89], [1.37, 1.15, 0.48], [5.75, 4.8, 1.46], [3.15, 10.13, 10.62], [7.84, 1.97, 5.31], [4.78, 0.39, 8.67], [7.86, 10.33, 6.43], [1.52, 7.15, 7.95], [4.31, 3.95, 5.29], [5.6, 6.62, 5.08], [1.72, 7.66, 3.11], [3.38, 9.32, 7.54], [9.39, 3.62, 3.91], [4.15, 1.42, 5.29], [9.0, 1.96, 10.36], [10.02, 6.5, 0.03], [9.41, 6.93, 8.1], [5.31, 9.86, 6.24], [8.72, 4.69, 9.53], [2.13, 6.42, 0.79], [2.88, 7.54, 5.55], [10.31, 9.4, 7.13], [0.96, 9.44, 1.64], [10.1, 1.08, 6.24], [10.04, 10.47, 0.31], [6.98, 5.59, 7.19], [0.05, 3.31, 0.48], [0.02, 9.68, 3.94], [6.87, 6.36, 9.72], [3.13, 3.15, 7.52], [5.72, 9.5, 10.35], [2.59, 2.0, 3.5], [5.35, 2.62, 3.22], [0.65, 3.39, 2.87], [8.38, 10.02, 9.04], [3.48, 10.2, 4.05], [2.03, 4.97, 4.95], [6.28, 8.69, 3.35], [5.9, 2.13, 7.03], [4.27, 5.55, 10.17], [10.84, 6.99, 5.18]], "Ta": [[5.41, 5.87, 8.63], [6.9, 4.1, 2.69], [9.82, 9.98, 2.32], [1.09, 8.34, 4.71], [5.2, 9.33, 8.44], [8.52, 8.91, 7.39], [3.88, 5.77, 1.1], [3.48, 10.48, 5.91], [8.24, 5.94, 0.14], [10.25, 3.18, 9.47], [9.71, 2.92, 2.07], [6.01, 2.4, 5.2], [4.65, 0.48, 10.84], [6.14, 8.75, 1.44], [7.38, 6.12, 5.21], [1.91, 2.58, 1.67], [4.57, 2.49, 8.41], [8.24, 0.21, 10.56], [4.33, 0.92, 3.18], [9.45, 2.82, 5.82], [1.25, 10.24, 10.79], [0.59, 7.37, 1.51], [7.01, 9.8, 4.74], [0.18, 6.75, 9.11], [3.84, 5.83, 4.96], [0.54, 0.16, 7.23]], "Zr": [[0.05, 5.11, 4.34], [2.51, 2.95, 5.53]]}}, "density": {"method": "The volume that VASP's r²SCAN+rVV10 gave after the learned potential's quench.", "known_error": "It was 4% from the measured density (root mean square) in 45 oxide glasses and dense films.", "g_per_cm3": 7.85}, "thermal_conductivity": {"method": "Calculated by the harmonic theory of Allen and Feldman, in r²SCAN+rVV10 without spin, by our plane-wave PAW DFT code. That relaxed the cell's atoms again at its volume, to 0.003 eV/Å, and found its force constants by perturbation theory, at 500 eV and Γ. They were interpolated to 4×4×4 wavevectors, with the long-ranged forces of the Born charges. A mode's diffusivity sums its couplings to the others by the heat flux, and we gave that sum's delta function a Gaussian's standard deviation of 1.1 meV, which is four spacings of the lower half of the modes. The modes have Bose–Einstein statistics, and the structure is frozen at every temperature. Anharmonicity, the long free paths of sound waves, any electrons' heat and a film's interfaces are left out.", "known_error": "It usually reads low, and it failed its check on films. For about 55 bulk oxide glasses at room temperature, it gave a median 0.8 of the measured value, and 0.65 to 1.1 for eight in ten. About a quarter of those were measured as diffusivities, which we multiplied by our own heat capacities. For 19 oxide and nitride films the median was 0.8 too, but that range was 0.5 to 1.6, and it predicted the changes between one laboratory's films no better than assuming none. In–Zn and In–Ga–Zn oxides read 0.45 to 0.75, and no oxide of Hf or Zr could be checked. Other temperatures are nearly unchecked, and the cold values can be much lower still, as Si₃N₄'s was at 100 K.", "at_300_k_w_per_m_k": 0.794, "along_x_y_and_z_at_300_k_w_per_m_k": [0.801, 0.777, 0.802], "by_temperature_w_per_m_k": {"100 K": 0.399, "150 K": 0.546, "200 K": 0.654, "250 K": 0.734, "300 K": 0.794, "400 K": 0.871, "500 K": 0.916, "600 K": 0.944}}, "dielectric_response": {"method": "Perturbation theory in r²SCAN+rVV10 by our DFT code, on a shifted 2×2×2 mesh, with the ions' part from the harmonic modes at Γ. One soft mode can dominate that part in a cell.", "known_error": "These weren't themselves checked against measurements. In 356 oxide cells both constants were a median 2% above those of a method in VASP, whose static constant erred by about 25% against measured oxides. That one was 1.6 to 1.8 times too high for five of nine films with much La or Zr, and only 0.4 to 0.6 of the four highest measured constants, those of Nb₂O₅, SrTa₂O₆, LaLuO₃ and a bismuth borate.", "electronic_dielectric_constant": 4.65, "static_dielectric_constant": 23.7, "mean_born_charges_e": {"Al": 3.11, "O": -2.56, "Ta": 6.44, "Zr": 5.35}}, "run_times": ["r²SCAN+rVV10 relaxation, perturbation theory with a field and Allen–Feldman sums in our DFT code (102 atoms): 584 s on 16 vCPUs (AMD EPYC)."]}